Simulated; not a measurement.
{"formula": "PrH2I", "space_group": "R-3m", "property": "electric field gradients and quadrupole couplings", "method": {"name": "r²SCAN+rVV10", "program": "our DFT code", "known_error": "In our tests on 74 crystals, 83 quadrupole couplings of various elements lay typically 10% from the measured ones, and within 25% four times in five, though small ones can be far off."}, "notes": ["The gradients are for atoms at rest. Vzz is the tensor's principal value of largest size. A coupling is the size of eQVzz/h, for the isotope's tabulated quadrupole moment Q (Stone, IAEA, INDC(NDS)-0833, 2021). A site's number counts its element's sites in the structure's order.", "Spin–orbit coupling is left out, which can move the gradients at and beside I. In our tests it moved some heavy elements' by next to nothing, and Bi's in Bi₂Se₃ by over half.", "Our tests had no ²H.", "Any hyperfine field from the 4f moments of Pr is left out.", "The remaining notes are on the crystal's structure and ground state.", "Pr is calculated as trivalent, with its 4f electrons held in the core, so their moment and levels are left out. Its PAW file is pslibrary's, regenerated with an added f projector that was set by agreement with VASP.", "The gap in r²SCAN+rVV10 is usually too narrow, but the 4f levels that are left out, above all Pr's and Tb's, can really lie inside a wide gap, and make the real one narrower still.", "The ground state's values with spin–orbit coupling are our DFT code's without it, plus the changes that VASP finds in r²SCAN, since our DFT code can't add it with our PAW files that hold 4f electrons in the core."], "values": {"sites": {"Pr": {"Vzz_1e21_V_per_m2": null}, "H1": {"Vzz_1e21_V_per_m2": 0.151, "asymmetry": 0.0, "isotope": "2H", "quadrupole_coupling_size_MHz": 0.01, "highest_NQR_line_MHz": 0.008}, "H2": {"Vzz_1e21_V_per_m2": -0.41, "asymmetry": 0.0, "isotope": "2H", "quadrupole_coupling_size_MHz": 0.029, "highest_NQR_line_MHz": 0.021}, "I": {"Vzz_1e21_V_per_m2": 7.57, "asymmetry": 0.0, "Vzz_axis": "along c (towards a neighbouring H)", "isotope": "127I", "quadrupole_coupling_size_MHz": 126, "highest_NQR_line_MHz": 37.8}}}, "structure": {"cell": {"a": 4.037, "c": 33.88}, "sites": [["Pr", "6c", 0, 0, 0.117], ["H", "6c", 0, 0, 0.1869], ["H", "6c", 0, 0, 0.4555], ["I", "6c", 0, 0, 0.282]], "relaxed_in": "r²SCAN+rVV10", "starting_structure": "a calculated one, made by putting other elements into a structure from the Materials Project or the Crystallography Open Database and relaxing it with the learned potential PET-OMat"}, "ground_state": {"method": "r²SCAN+rVV10", "program": "our DFT code", "energy_above_hull_meV_per_atom": 0, "magnetic_order_without_4f_moments": "none"}, "notes_on_the_results": {"notes": ["In 10²¹ V/m², Vzz comes out as +4.01 (asymmetry 0.00) at Pr. That isn't given as a value, since the 4f electrons are frozen as a round shell, which leaves out their own gradient.", "By Löwdin's projections, I's p orbital along the axis of Vzz holds 1.72 electrons, and the two across it 1.76 each on average. These counts move charge from anions to cations, so they compare only between sites with like neighbours, and to about 0.03 electron. In our tests an imbalance of under 0.2 electron followed the gradient poorly."]}, "run_times": {"this_property": ["Our DFT code, r²SCAN+rVV10 single point with electric field gradients (8 atoms, 338 k-points): 17 s on 4 vCPUs (Intel Xeon).", "Our DFT code, r²SCAN+rVV10 single point (8 atoms, 338 k-points): 19 s on 4 vCPUs (Intel Xeon).", "Together these used 2.4 vCPU-minutes."]}}